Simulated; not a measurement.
{"formula": "Ti2Pt2InSb", "space_group": "I-42d", "property": "electronic permittivity and Born charges", "method": {"name": "HSE06 perturbation theory, with the ions held, on the structure from r²SCAN", "program": "dft", "known_error": "In our tests of HSE06 on 19 crystals without moments, the electronic permittivity was typically 2% from the measured one, and at worst 35% too low."}, "notes": ["The indices and the reflectance, at normal incidence, hold well below the gap and above the vibrations, and the polarisability is by Clausius and Mossotti's relation. A single permittivity is a mean over directions, and the single index and the reflectance follow from the mean electronic permittivity. The principal indices are listed lowest first, and the birefringence is their spread.", "Tensors have x along a and y in the plane of a and b, and a Born tensor is that of the atom at its site's listed position, with a row for each direction of the field.", "The structure's stability wasn't tested in HSE06.", "The values leave out spin–orbit coupling.", "The remaining notes are on the crystal's structure and ground state.", "In an intermetallic compound, boride, carbide or silicide of a transition metal, the gap in r²SCAN can be too wide as well as too narrow.", "With spin–orbit coupling a gap in r²SCAN is usually too narrow, so it needn't be nearer the real one than the gap without."], "caution": "Some of these results are doubtful; see the notes after them.", "values": {"electronic_permittivity": 17.5, "refractive_index": 4.18, "principal_refractive_indices": [4.181, 4.183, 4.183], "birefringence": 0.003, "reflectance_below_the_gap": 0.377, "electronic_polarisability_Å3_per_formula_unit": 24.0, "electronic_permittivity_tensor": [[17.5, 0, 0], [0, 17.5, 0], [0, 0, 17.5]], "born_charges_e": [{"site": "Ti", "mean": 2.94, "tensor": [[3.12, 0.42, 0], [0.52, 2.82, 0], [0, 0, 2.89]]}, {"site": "Pt", "mean": -4.47, "tensor": [[-4.51, 0, 0], [0, -4.47, -0.12], [0, -0.42, -4.43]]}, {"site": "In", "mean": 1.34, "tensor": [[1.37, 0.09, 0], [-0.09, 1.37, 0], [0, 0, 1.26]]}, {"site": "Sb", "mean": 1.72, "tensor": [[1.67, -0.15, 0], [0.15, 1.67, 0], [0, 0, 1.82]]}]}, "structure": {"cell": {"a": 6.185, "c": 12.414}, "sites": [["Ti", "8c", 0, 0, 0.245], ["Pt", "8d", 0.2559, 0.25, 0.125], ["In", "4a", 0, 0, 0], ["Sb", "4b", 0, 0, 0.5]], "relaxed_in": "r²SCAN", "starting_structure": "a calculated one from the Open Quantum Materials Database"}, "ground_state": {"method": "r²SCAN", "program": "dft", "energy_above_hull_meV_per_atom": 0, "magnetic_order": "none"}, "notes_on_the_results": {"notes": ["Those differ slightly, which adds to the error of any difference between the runs, and can by itself fail a check.", "The field's k-mesh was a little too coarse. So HSE06's response is corrected by two thirds of the change that r²SCAN shows from that mesh to a converged one, since HSE06's electronic permittivity changed by about that share in our tests. Uncorrected, the mean electronic permittivity is 16.97.", "Where the gap without exact exchange is narrow or closed, as it is here, HSE06's electronic permittivity can be far off."]}, "run_times": {"this_property": ["HSE06 single point (12 atoms, 32 k-points): 17 s on 16 vCPUs (Intel Xeon).", "HSE06 DFPT permittivity and Born charges with their ground state (12 atoms, 32 k-points): 20 min on 16 vCPUs (Intel Xeon).", "r²SCAN DFPT permittivity and Born charges with their ground state (12 atoms, 32 k-points): 7.7 min on 4 vCPUs (Intel Xeon).", "r²SCAN DFPT permittivity and Born charges with their ground state (12 atoms, 5×5×5 k-mesh, further k-points of its own for the field's response): 28 s on 16 vCPUs (AMD EPYC).", "Together these used 6.0 vCPU-hours."]}}